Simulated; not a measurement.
{"material": "amorphous SiO₂/largely crystalline HfO₂ with an oxide layer of 75% Al and 25% La", "family": "dipole layers between amorphous silica and largely crystalline hafnia", "design": {"dopant": "Al", "codopant": "La", "share": 25}, "added_cations_1e14_per_cm2": {"Al": 5.44, "La": 1.81}, "method": "Learned potentials made this structure. NEP89 quenched the two films, and PET-MAD relaxed them, and then, with every mass set to 25 u, melted the middle of the stack at 5000 K, held it at 3200 K for 4.5 ps, cooled it to 1400 K in 9 ps and then to 100 K, and relaxed it. r²SCAN at 500 eV (PAW, Γ point, dipole correction) then relaxed it for up to 12 steps, towards 0.12 eV/Å. Atoms tagged 0 stayed where the potentials put them, and those tagged 2 moved as one body. The undoped stacks' and crystalline oxides' values were calculated beforehand in the DFT code, with the same PAW files. A threshold shift is the vacuum step of a blank, which is the same stack with a layer of HfO₂, less this stack's.", "check_against_measurements": "This method missed its check: for six elements, differences between mean shifts were 0.32 V off, where 0.25 was allowed and predicting no change gives 0.44. That supports a large change's direction, and not its size. The other quantities are unchecked. Measured with Al alone, in other stacks: +40 mV for each 10¹⁴/cm² (Suarez-Segovia et al., IEEE Electron Device Letters), and +0.12 V for 0.56 nm of its oxide (Zheng et al., IEEE Transactions on Electron Devices, 2022).", "limits": "There is no silicon channel, gate metal or fixed charge, and the layer was put at the interface by hand. The potentials have no explicit long-range electrostatics. PET-MAD's energies favour large dipoles more than r²SCAN's do, so it probably exaggerates differences between layers. The slab's free faces can set its gap. The melt's height is fixed by an assumed volume for each oxide, which the added thickness mostly repeats.", "note": "This is one small glass. Its step scatters from glass to glass by 0.6 to 1.2 V, depending on the layer, so only the mean of many is a prediction. A state's shares are as the DFT code divides it among the atoms, and another division would give other shares.", "zero_of_the_shifts": "The blank only adds HfO₂ to HfO₂, which should shift nothing, yet its vacuum step lies 0.26 ± 0.05 V from that of the stack with no layer, for an unknown cause. So the zero of these shifts is unsure by about that much, and those from the blank were mostly more negative than the measured ones. This layer's mean shift is negative from the blank and positive from the stack with no layer, so the calculation doesn't show which way it moves a threshold.", "threshold_shift_of_all_cells_V": {"mean": -0.22, "standard_error": 0.081, "cells": 126, "mean_from_the_stack_with_no_layer": 0.052}, "r2SCAN": {"vacuum_step_hafnia_less_silica_eV": -0.04, "slab_gap_eV": 3.589, "highest_filled_state_shares": {"O": 0.95, "Si": 0.0, "Hf": 0.05, "La": 0.0, "Al": 0.0}, "lowest_empty_state_shares": {"O": 0.04, "Si": 0.0, "Hf": 0.0, "La": 0.95, "Al": 0.0}, "threshold_shift_V": -1.604, "largest_force_left_eV_per_angstrom": 0.077, "dopants": {"Al": {"effective_coordination_number": 4.06, "oxygen_bond_angstrom": 1.778, "share_of_its_oxygens_on_Si": 0.25, "share_of_its_oxygens_on_Hf": 0.6}, "La": {"effective_coordination_number": 3.38, "oxygen_bond_angstrom": 2.309, "share_of_its_oxygens_on_Si": 0.57, "share_of_its_oxygens_on_Hf": 0.29}}, "Si_O_Si_bridges": 43, "oxygens_on_one_Si": 10, "O_O_bonds": 0}, "structure_from_the_learned_potentials": {"cell_angstrom": [10.5, 10.5, 29.0], "elements": "O Si Si O O Si Si O O Si O O Si O O O O O Si O O O O O O O O O Si O O Si O O O Si Si O O O Si O O O Si O O Si O O Si Si Si O Si O O O O Si O O Si Si Si O Si Si O O O O O O Hf O Hf Hf O O O O Hf Hf O Hf O O O O O O Hf Hf O O Hf Hf O O Hf O O Hf Hf O O O O Hf Hf O O Hf O O Hf O O O O O Hf O O Hf O Hf O Hf O O O O Hf O O O Hf O O O O Hf La O O O O O Al Al O O O La O Al O O Al O Al Al", "tags": "01110100000101101000111101010101000000001111011110100011100101011101100111221122212122111222121122112212222111121121112212121211122222121122112111111111111111111111", "positions_angstrom": [[0.079, 10.281, 7.826], [8.476, 2.579, 15.498], [7.302, 5.342, 10.989], [0.95, 3.429, 9.974], [1.404, 2.57, 7.622], [6.344, 2.853, 9.207], [5.028, 10.358, 7.19], [2.867, 2.865, 5.512], [10.083, 4.404, 7.846], [9.795, 4.608, 6.234], [2.537, 8.238, 8.594], [4.803, 2.257, 9.373], [1.362, 2.436, 6.001], [7.815, 1.26, 16.137], [4.566, 0.454, 11.309], [9.0, 10.304, 5.667], [8.057, 6.501, 10.083], [5.268, 10.115, 8.77], [1.043, 3.939, 8.422], [8.203, 4.44, 5.883], [8.564, 9.234, 9.435], [6.43, 8.41, 10.744], [0.108, 2.505, 12.195], [0.543, 8.965, 10.352], [4.459, 1.349, 6.887], [9.938, 0.032, 12.4], [0.972, 0.906, 5.61], [3.853, 7.433, 11.232], [0.024, 10.211, 6.189], [2.422, 5.272, 12.223], [4.045, 9.175, 6.657], [3.234, 0.944, 12.165], [6.815, 3.069, 7.666], [0.403, 8.743, 5.667], [2.076, 5.134, 8.027], [9.358, 0.05, 8.878], [3.682, 5.298, 8.249], [0.218, 3.483, 5.474], [10.279, 6.094, 5.784], [7.656, 1.917, 5.548], [5.397, 7.565, 11.728], [8.99, 8.162, 11.762], [8.179, 4.592, 12.093], [1.994, 1.108, 11.1], [0.621, 7.326, 6.408], [3.823, 5.316, 9.849], [3.53, 2.329, 12.927], [5.33, 0.794, 9.923], [3.026, 10.206, 13.272], [2.228, 7.192, 6.197], [10.361, 9.048, 11.875], [4.264, 2.882, 6.358], [7.805, 0.562, 6.412], [8.265, 0.832, 7.957], [10.141, 1.377, 13.332], [6.854, 1.487, 10.106], [6.649, 4.196, 10.02], [6.435, 10.212, 6.408], [4.238, 3.925, 7.616], [2.924, 6.106, 10.985], [4.31, 6.599, 7.496], [1.456, 6.591, 10.301], [3.308, 7.849, 7.206], [0.659, 1.989, 10.728], [1.133, 7.84, 9.292], [10.037, 1.119, 9.928], [7.058, 3.302, 6.095], [7.991, 8.103, 10.457], [0.803, 8.377, 12.985], [5.545, 3.432, 5.479], [0.199, 7.421, 7.992], [8.746, 2.053, 13.901], [9.775, 7.104, 19.854], [4.778, 2.279, 17.554], [4.313, 3.746, 22.0], [0.432, 3.748, 23.475], [5.383, 8.894, 19.317], [2.574, 8.625, 17.059], [5.729, 5.5, 21.518], [3.199, 5.495, 21.712], [2.873, 0.244, 23.523], [7.699, 1.525, 19.063], [6.977, 1.994, 23.101], [0.428, 8.896, 19.401], [8.45, 5.496, 21.713], [6.978, 8.994, 23.101], [2.296, 4.446, 19.566], [1.05, 9.452, 15.855], [6.045, 6.05, 11.778], [8.123, 7.244, 23.524], [5.682, 3.748, 23.473], [5.726, 1.998, 21.515], [3.026, 3.629, 17.921], [1.728, 8.993, 23.102], [5.46, 9.721, 15.363], [9.697, 5.844, 17.499], [1.728, 5.494, 23.103], [4.315, 7.246, 22.002], [4.731, 4.229, 14.6], [6.947, 5.475, 17.918], [1.728, 1.995, 23.101], [0.432, 0.248, 23.474], [0.114, 5.49, 14.634], [9.565, 3.745, 22.001], [9.564, 7.247, 22.001], [0.431, 7.25, 23.477], [0.477, 1.999, 21.517], [3.07, 8.269, 14.953], [9.917, 0.188, 19.969], [5.851, 5.008, 16.145], [5.483, 5.644, 19.324], [3.2, 8.994, 21.713], [5.126, 1.697, 14.881], [0.682, 5.491, 19.137], [8.123, 0.244, 23.523], [7.405, 8.563, 17.07], [8.201, 0.111, 17.702], [4.934, 3.711, 19.775], [2.873, 7.242, 23.525], [3.199, 1.997, 21.712], [4.317, 7.24, 19.894], [8.45, 8.996, 21.713], [1.42, 0.969, 16.55], [2.874, 3.744, 23.526], [1.57, 7.382, 18.459], [9.564, 0.246, 22.0], [1.776, 2.048, 18.39], [5.735, 1.784, 19.288], [4.6, 0.208, 19.935], [4.313, 0.246, 22.0], [5.681, 0.25, 23.473], [0.479, 5.5, 21.518], [8.45, 1.996, 21.711], [5.681, 7.249, 23.476], [8.367, 7.15, 18.221], [0.478, 8.999, 21.517], [6.017, 0.032, 17.901], [3.298, 0.108, 16.517], [6.978, 5.494, 23.102], [5.728, 8.998, 21.518], [4.57, 8.252, 17.52], [9.93, 3.834, 19.747], [8.124, 3.744, 23.525], [0.023, 1.985, 19.303], [6.29, 3.052, 13.269], [2.521, 2.674, 15.927], [10.062, 1.066, 17.518], [5.387, 8.356, 13.083], [4.395, 5.182, 17.562], [6.821, 7.46, 19.521], [5.894, 8.299, 16.27], [4.349, 9.191, 14.129], [7.306, 3.72, 15.26], [0.703, 1.06, 14.475], [1.403, 4.722, 17.282], [0.124, 5.323, 12.567], [6.011, 6.762, 15.486], [1.698, 9.189, 14.247], [9.436, 8.948, 18.125], [1.721, 9.941, 18.326], [10.491, 4.862, 16.235], [9.763, 3.264, 16.114], [4.999, 0.734, 16.417], [3.713, 2.761, 14.667]]}, "structure_after_r2SCAN": {"cell_angstrom": [10.5, 10.5, 29.0], "elements": "O Si Si O O Si Si O O Si O O Si O O O O O Si O O O O O O O O O Si O O Si O O O Si Si O O O Si O O O Si O O Si O O Si Si Si O Si O O O O Si O O Si Si Si O Si Si O O O O O O Hf O Hf Hf O O O O Hf Hf O Hf O O O O O O Hf Hf O O Hf Hf O O Hf O O Hf Hf O O O O Hf Hf O O Hf O O Hf O O O O O Hf O O Hf O Hf O Hf O O O O Hf O O O Hf O O O O Hf La O O O O O Al Al O O O La O Al O O Al O Al Al", "tags": "01110100000101101000111101010101000000001111011110100011100101011101100111221122212122111222121122112212222111121121112212121211122222121122112111111111111111111111", "positions_angstrom": [[0.079, 10.281, 7.826], [8.614, 2.491, 15.409], [7.343, 5.345, 10.933], [0.97, 3.41, 9.964], [1.404, 2.57, 7.622], [6.338, 2.86, 9.202], [5.028, 10.358, 7.19], [2.867, 2.865, 5.512], [10.083, 4.404, 7.846], [9.795, 4.608, 6.234], [2.537, 8.238, 8.594], [4.804, 2.248, 9.36], [1.362, 2.436, 6.001], [7.956, 1.175, 16.042], [4.604, 0.403, 11.274], [9.0, 10.304, 5.667], [8.102, 6.474, 9.992], [5.268, 10.115, 8.77], [1.043, 3.939, 8.422], [8.203, 4.44, 5.883], [8.59, 9.213, 9.377], [6.445, 8.384, 10.579], [0.208, 2.434, 12.164], [0.542, 8.936, 10.322], [4.459, 1.349, 6.887], [9.983, -0.037, 12.353], [0.972, 0.906, 5.61], [3.889, 7.439, 11.173], [0.024, 10.211, 6.189], [2.5, 5.267, 12.206], [4.045, 9.175, 6.657], [3.247, 0.863, 12.1], [6.815, 3.069, 7.666], [0.403, 8.743, 5.667], [2.076, 5.134, 8.027], [9.358, 0.05, 8.878], [3.682, 5.298, 8.249], [0.218, 3.483, 5.474], [10.279, 6.094, 5.784], [7.656, 1.917, 5.548], [5.446, 7.585, 11.628], [8.975, 8.14, 11.706], [8.249, 4.574, 11.994], [2.035, 1.026, 10.99], [0.621, 7.326, 6.408], [3.851, 5.295, 9.838], [3.509, 2.255, 12.834], [5.348, 0.79, 9.91], [3.074, 10.109, 13.182], [2.228, 7.192, 6.197], [10.372, 8.974, 11.846], [4.264, 2.882, 6.358], [7.805, 0.562, 6.412], [8.265, 0.832, 7.957], [10.253, 1.288, 13.285], [6.862, 1.504, 10.108], [6.632, 4.206, 9.995], [6.435, 10.212, 6.408], [4.238, 3.925, 7.616], [2.971, 6.106, 10.968], [4.31, 6.599, 7.496], [1.493, 6.567, 10.281], [3.308, 7.849, 7.206], [0.712, 1.944, 10.686], [1.143, 7.817, 9.288], [10.035, 1.12, 9.916], [7.058, 3.302, 6.095], [8.012, 8.071, 10.378], [0.834, 8.258, 12.906], [5.545, 3.432, 5.479], [0.199, 7.421, 7.992], [8.849, 1.956, 13.814], [10.059, 6.974, 19.69], [5.017, 2.106, 17.393], [4.615, 3.6, 21.833], [0.733, 3.602, 23.307], [5.638, 8.754, 19.168], [2.824, 8.458, 16.9], [6.031, 5.354, 21.35], [3.501, 5.349, 21.545], [3.175, 0.098, 23.356], [7.971, 1.366, 18.918], [7.279, 1.849, 22.933], [0.7, 8.761, 19.243], [8.752, 5.35, 21.545], [7.28, 8.848, 22.933], [2.564, 4.303, 19.407], [1.248, 9.294, 15.738], [6.11, 6.086, 11.706], [8.424, 7.098, 23.357], [5.984, 3.602, 23.305], [6.028, 1.852, 21.348], [3.246, 3.473, 17.766], [2.03, 8.847, 22.935], [5.708, 9.619, 15.234], [9.934, 5.699, 17.387], [2.03, 5.348, 22.936], [4.616, 7.1, 21.834], [4.911, 4.091, 14.451], [7.162, 5.39, 17.703], [2.03, 1.849, 22.933], [0.734, 0.102, 23.306], [0.25, 5.399, 14.557], [9.867, 3.6, 21.833], [9.866, 7.101, 21.833], [0.733, 7.104, 23.309], [0.779, 1.853, 21.35], [3.256, 8.121, 14.786], [10.202, 0.036, 19.801], [6.031, 4.942, 15.967], [5.737, 5.497, 19.15], [3.502, 8.848, 21.545], [5.273, 1.544, 14.671], [0.942, 5.354, 18.999], [8.425, 0.098, 23.356], [7.703, 8.408, 16.827], [8.45, -0.04, 17.543], [5.229, 3.562, 19.602], [3.174, 7.096, 23.358], [3.501, 1.851, 21.544], [4.59, 7.088, 19.72], [8.751, 8.85, 21.545], [1.649, 0.802, 16.422], [3.176, 3.599, 23.359], [1.836, 7.235, 18.293], [9.865, 0.1, 21.832], [1.994, 1.891, 18.242], [6.007, 1.636, 19.132], [4.866, 0.069, 19.77], [4.615, 0.1, 21.832], [5.983, 0.104, 23.306], [0.781, 5.354, 21.351], [8.752, 1.851, 21.543], [5.983, 7.103, 23.309], [8.627, 7.042, 18.054], [0.78, 8.853, 21.349], [6.282, -0.134, 17.756], [3.537, -0.053, 16.292], [7.28, 5.348, 22.935], [6.03, 8.853, 21.35], [4.83, 8.12, 17.35], [10.19, 3.704, 19.589], [8.426, 3.598, 23.358], [0.242, 1.848, 19.147], [6.462, 2.896, 13.138], [2.717, 2.528, 15.803], [10.282, 0.924, 17.353], [5.499, 8.442, 12.931], [4.615, 5.035, 17.407], [7.097, 7.358, 19.341], [6.152, 8.185, 16.099], [4.486, 9.187, 14.069], [7.462, 3.63, 15.142], [0.818, 0.968, 14.402], [1.632, 4.571, 17.128], [0.206, 5.248, 12.509], [6.173, 6.676, 15.259], [1.841, 8.996, 14.131], [9.695, 8.817, 17.98], [2.005, 9.792, 18.159], [10.693, 4.72, 16.134], [9.914, 3.158, 16.002], [5.237, 0.607, 16.265], [3.872, 2.648, 14.531]]}, "run_times": ["melt and quench of 2 cells with the learned potential PET-MAD, 64 runs (164 atoms): 3,128 to 5,920 s each on 4 vCPUs (AMD EPYC).", "r²SCAN relaxation, 128 runs (164 atoms): 128 to 1,549 s each on 16 vCPUs (AMD EPYC, Intel Xeon).", "HSE06 single point, 4 runs (164 atoms): 584 to 747 s each on 16 vCPUs (Intel Xeon)."]}